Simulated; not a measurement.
{"material": "amorphous SiO₂/largely crystalline HfO₂ with an oxide layer of 50% Ac and 50% P", "family": "dipole layers between amorphous silica and largely crystalline hafnia", "design": {"dopant": "P", "codopant": "Ac", "share": 50}, "added_cations_1e14_per_cm2": {"Ac": 3.63, "P": 3.63}, "method": "Learned potentials made this structure. NEP89 quenched the two films, and PET-MAD relaxed them, and then, with every mass set to 25 u, melted the middle of the stack at 5000 K, held it at 3200 K for 4.5 ps, cooled it to 1400 K in 9 ps and then to 100 K, and relaxed it. r²SCAN at 500 eV (PAW, Γ point, dipole correction) then relaxed it for up to 12 steps, towards 0.12 eV/Å. Atoms tagged 0 stayed where the potentials put them, and those tagged 2 moved as one body. The undoped stacks' and crystalline oxides' values were calculated beforehand in the DFT code, with the same PAW files. A threshold shift is the vacuum step of a blank, which is the same stack with a layer of HfO₂, less this stack's. In trials with P alone, no chain of bonds joined the silica to the hafnia in 3 of 16 cells. The shift of such a cell is that of two separate faces with the oxide between them, and not of a bonded gate stack.", "check_against_measurements": "This method missed its check: for six elements, differences between mean shifts were 0.32 V off, where 0.25 was allowed and predicting no change gives 0.44. That supports a large change's direction, and not its size. The other quantities are unchecked. No measured shift was compared for Ac. No measured shift was compared for P.", "limits": "There is no silicon channel, gate metal or fixed charge, and the layer was put at the interface by hand. The potentials have no explicit long-range electrostatics. PET-MAD's energies favour large dipoles more than r²SCAN's do, so it probably exaggerates differences between layers. The slab's free faces can set its gap. The melt's height is fixed by an assumed volume for each oxide, which the added thickness mostly repeats.", "note": "This is one small glass. Its step scatters from glass to glass by 0.6 to 1.2 V, depending on the layer, so only the mean of many is a prediction. A state's shares are as the DFT code divides it among the atoms, and another division would give other shares.", "zero_of_the_shifts": "The blank only adds HfO₂ to HfO₂, which should shift nothing, yet its vacuum step lies 0.26 ± 0.05 V from that of the stack with no layer, for an unknown cause. So the zero of these shifts is unsure by about that much, and those from the blank were mostly more negative than the measured ones.", "threshold_shift_of_all_cells_V": {"mean": -0.328, "standard_error": 0.091, "cells": 127, "mean_from_the_stack_with_no_layer": -0.067}, "r2SCAN": {"vacuum_step_hafnia_less_silica_eV": -0.929, "slab_gap_eV": 4.208, "highest_filled_state_shares": {"O": 0.96, "Si": 0.0, "Hf": 0.04, "P": 0.0, "Ac": 0.0}, "lowest_empty_state_shares": {"O": 0.4, "Si": 0.0, "Hf": 0.6, "P": 0.0, "Ac": 0.0}, "threshold_shift_V": -0.571, "largest_force_left_eV_per_angstrom": 0.096, "dopants": {"Ac": {"effective_coordination_number": 5.22, "oxygen_bond_angstrom": 2.502, "share_of_its_oxygens_on_Si": 0.47, "share_of_its_oxygens_on_Hf": 0.41}, "P": {"effective_coordination_number": 3.94, "oxygen_bond_angstrom": 1.532, "share_of_its_oxygens_on_Si": 0.25, "share_of_its_oxygens_on_Hf": 0.56}}, "Si_O_Si_bridges": 42, "oxygens_on_one_Si": 12, "O_O_bonds": 0}, "structure_from_the_learned_potentials": {"cell_angstrom": [10.5, 10.5, 30.0], "elements": "O Si O O O O Si O O O Si O O O Si O O Si O Si O Si O O O Si O Si Si O Si Si O O O O Si O O O O O Si O O O O O Si Si Si Si O O O O O O O O Si O O Si Si Si O O Si O Si O O Hf O Hf Hf Hf Hf O Hf O Hf Hf O O Hf O Hf O Hf O Hf O O Hf O O O Hf O Hf O O O O O O O O O O Hf O O O O O O O O O O O Hf Hf Hf O Hf O O Hf O O O O Hf O Hf O Hf O O O P O O Ac Ac O O O Ac O O P O O O P O O O O P Ac O O", "tags": "010100001001101001000101011101000010001111011110110101011011111010010011112211221221121212112222111112212221122121222111122212211112121112222121111111111111111111111111", "positions_angstrom": [[2.121, 7.28, 5.206], [6.787, 8.748, 9.858], [10.264, 1.556, 7.941], [8.624, 1.42, 18.484], [2.691, 8.242, 7.696], [8.355, 8.876, 6.761], [4.831, 10.38, 6.09], [0.05, 10.174, 5.981], [5.839, 4.459, 15.787], [6.27, 8.581, 8.329], [0.687, 0.964, 6.718], [2.744, 8.606, 10.638], [1.56, 2.632, 9.85], [10.127, 7.461, 5.578], [1.764, 7.438, 11.174], [0.096, 8.623, 7.993], [5.405, 4.219, 6.356], [5.869, 5.849, 10.07], [1.073, 3.748, 7.546], [0.381, 2.865, 8.701], [3.674, 9.359, 5.512], [9.676, 4.246, 11.068], [3.021, 3.514, 5.683], [8.193, 9.449, 10.059], [0.8, 4.905, 5.222], [6.695, 4.744, 17.17], [8.493, 8.151, 12.604], [5.988, 4.808, 14.168], [0.868, 6.426, 5.79], [6.545, 4.482, 10.67], [1.425, 3.586, 5.971], [3.498, 0.993, 8.313], [4.831, 1.484, 5.616], [4.603, 10.494, 7.682], [6.589, 1.815, 11.123], [6.742, 6.724, 6.599], [9.913, 8.779, 6.531], [4.023, 2.496, 7.915], [3.323, 0.609, 9.889], [2.442, 6.465, 12.285], [6.945, 10.49, 12.967], [9.343, 5.819, 11.279], [6.857, 8.356, 6.843], [4.615, 6.21, 11.022], [0.418, 7.95, 11.98], [9.769, 3.738, 9.526], [7.211, 5.866, 14.084], [1.055, 6.288, 7.409], [3.74, 5.48, 12.135], [9.567, 7.002, 12.375], [1.317, 7.613, 8.299], [5.966, 0.448, 11.791], [0.813, 2.128, 5.568], [6.328, 3.513, 13.19], [2.126, 0.716, 7.46], [2.222, 2.068, 12.491], [3.222, 4.108, 11.43], [6.137, 9.443, 5.847], [8.578, 3.292, 11.79], [1.276, 6.861, 9.759], [2.307, 10.157, 10.728], [0.583, 3.956, 11.832], [4.524, 5.238, 13.521], [5.452, 5.758, 6.97], [6.945, 3.304, 11.707], [3.242, 7.932, 6.178], [4.287, 6.706, 6.363], [5.722, 9.708, 10.764], [4.372, 2.923, 6.372], [5.309, 5.519, 8.576], [1.91, 3.198, 11.323], [6.808, 7.147, 10.288], [4.413, 10.235, 20.988], [1.391, 5.705, 17.528], [2.518, 3.364, 22.772], [4.268, 4.778, 23.258], [2.477, 3.877, 20.429], [9.26, 7.558, 17.84], [4.268, 10.025, 23.272], [6.022, 5.89, 22.978], [5.842, 5.617, 20.449], [9.517, 3.36, 22.776], [0.768, 4.775, 23.258], [4.71, 8.824, 19.214], [10.192, 5.839, 18.608], [2.518, 0.638, 22.976], [9.566, 8.996, 20.593], [4.267, 8.651, 24.744], [4.013, 0.306, 16.393], [7.764, 3.402, 24.731], [9.084, 5.12, 15.166], [8.951, 3.724, 19.498], [9.519, 2.109, 24.36], [2.517, 8.612, 22.788], [4.264, 3.406, 24.729], [0.769, 10.024, 23.272], [0.753, 10.107, 21.089], [7.641, 5.17, 21.169], [0.329, 4.988, 16.048], [2.345, 7.179, 20.895], [2.98, 2.04, 16.893], [7.77, 4.776, 23.262], [0.767, 6.21, 24.789], [8.791, 8.289, 15.994], [4.268, 0.967, 24.789], [6.015, 3.366, 22.774], [6.015, 8.613, 22.789], [9.714, 9.27, 18.662], [4.78, 7.273, 20.525], [0.768, 0.966, 24.79], [0.771, 3.404, 24.729], [2.981, 6.455, 16.357], [2.518, 7.357, 24.368], [5.937, 5.264, 18.496], [7.773, 6.21, 24.792], [9.518, 0.633, 22.981], [6.02, 0.638, 22.978], [3.086, 2.058, 20.348], [7.923, 10.143, 21.183], [0.648, 7.567, 17.082], [0.393, 7.293, 20.888], [9.519, 5.888, 22.974], [9.516, 8.609, 22.787], [4.268, 6.211, 24.788], [6.277, 0.589, 20.636], [7.766, 10.023, 23.274], [6.018, 2.114, 24.359], [0.768, 4.637, 21.154], [2.4, 0.253, 20.035], [8.487, 7.307, 19.845], [7.316, 3.259, 17.593], [2.519, 2.114, 24.358], [6.34, 9.892, 19.136], [2.517, 5.89, 22.973], [5.843, 0.058, 15.899], [7.959, 5.732, 16.829], [9.517, 5.565, 20.467], [7.768, 0.964, 24.794], [9.52, 7.356, 24.368], [0.768, 8.651, 24.744], [6.02, 7.359, 24.369], [4.237, 4.658, 21.111], [7.763, 8.65, 24.745], [9.818, 10.374, 14.269], [3.163, 0.962, 13.038], [1.301, 1.101, 18.572], [2.472, 5.798, 19.428], [8.791, 1.295, 15.995], [9.305, 10.46, 11.783], [2.556, 10.19, 12.426], [1.695, 3.593, 18.334], [2.65, 8.667, 19.715], [0.557, 8.52, 14.916], [4.775, 7.863, 17.425], [0.794, 10.486, 10.519], [7.995, 2.699, 18.951], [3.765, 10.439, 18.335], [10.008, 6.382, 13.807], [6.8, 2.421, 19.911], [3.914, 7.641, 16.161], [0.48, 2.176, 16.527], [3.075, 8.966, 15.933], [4.567, 1.1, 12.44], [4.816, 7.491, 14.963], [1.594, 2.215, 17.544], [6.943, 8.54, 14.514], [3.152, 0.894, 14.518], [8.69, 3.294, 14.888]]}, "structure_after_r2SCAN": {"cell_angstrom": [10.5, 10.5, 30.0], "elements": "O Si O O O O Si O O O Si O O O Si O O Si O Si O Si O O O Si O Si Si O Si Si O O O O Si O O O O O Si O O O O O Si Si Si Si O O O O O O O O Si O O Si Si Si O O Si O Si O O Hf O Hf Hf Hf Hf O Hf O Hf Hf O O Hf O Hf O Hf O Hf O O Hf O O O Hf O Hf O O O O O O O O O O Hf O O O O O O O O O O O Hf Hf Hf O Hf O O Hf O O O O Hf O Hf O Hf O O O P O O Ac Ac O O O Ac O O P O O O P O O O O P Ac O O", "tags": "010100001001101001000101011101000010001111011110110101011011111010010011112211221221121212112222111112212221122121222111122212211112121112222121111111111111111111111111", "positions_angstrom": [[2.121, 7.28, 5.206], [6.778, 8.765, 9.856], [10.264, 1.556, 7.941], [8.404, 1.244, 18.337], [2.691, 8.242, 7.696], [8.355, 8.876, 6.761], [4.831, 10.38, 6.09], [0.05, 10.174, 5.981], [5.601, 4.359, 15.699], [6.27, 8.581, 8.329], [0.687, 0.964, 6.718], [2.626, 8.686, 10.632], [1.551, 2.653, 9.838], [10.127, 7.461, 5.578], [1.673, 7.497, 11.156], [0.096, 8.623, 7.993], [5.405, 4.219, 6.356], [5.824, 5.893, 10.076], [1.073, 3.748, 7.546], [0.381, 2.865, 8.701], [3.674, 9.359, 5.512], [9.598, 4.263, 10.992], [3.021, 3.514, 5.683], [8.172, 9.487, 10.018], [0.8, 4.905, 5.222], [6.438, 4.552, 17.102], [8.316, 8.067, 12.459], [5.806, 4.744, 14.105], [0.868, 6.426, 5.79], [6.456, 4.515, 10.668], [1.425, 3.586, 5.971], [3.498, 0.993, 8.313], [4.831, 1.484, 5.616], [4.603, 10.494, 7.682], [6.554, 1.839, 11.035], [6.742, 6.724, 6.599], [9.913, 8.779, 6.531], [4.023, 2.496, 7.915], [3.298, 0.637, 9.879], [2.379, 6.579, 12.292], [6.907, 10.542, 12.92], [9.263, 5.844, 11.022], [6.857, 8.356, 6.843], [4.585, 6.319, 11.028], [0.276, 7.96, 11.891], [9.714, 3.693, 9.477], [6.992, 5.835, 14.031], [1.055, 6.288, 7.409], [3.648, 5.568, 12.08], [9.419, 6.962, 12.194], [1.317, 7.613, 8.299], [5.946, 0.48, 11.724], [0.813, 2.128, 5.568], [6.185, 3.466, 13.124], [2.126, 0.716, 7.46], [2.285, 2.241, 12.485], [3.106, 4.28, 11.259], [6.137, 9.443, 5.847], [8.498, 3.368, 11.778], [1.288, 6.853, 9.743], [2.214, 10.241, 10.698], [0.5, 3.993, 11.779], [4.352, 5.17, 13.461], [5.452, 5.758, 6.97], [6.868, 3.316, 11.665], [3.242, 7.932, 6.178], [4.287, 6.706, 6.363], [5.687, 9.716, 10.726], [4.372, 2.923, 6.372], [5.309, 5.519, 8.576], [1.86, 3.292, 11.284], [6.794, 7.164, 10.267], [4.123, 10.035, 20.871], [1.256, 5.619, 17.437], [2.238, 3.131, 22.636], [3.989, 4.545, 23.122], [2.227, 3.679, 20.286], [9.093, 7.257, 17.749], [3.988, 9.792, 23.135], [5.743, 5.657, 22.842], [5.578, 5.418, 20.354], [9.237, 3.127, 22.64], [0.488, 4.542, 23.122], [4.425, 8.621, 19.101], [10.036, 5.585, 18.515], [2.238, 0.405, 22.839], [9.265, 8.79, 20.434], [3.987, 8.418, 24.607], [3.893, 0.227, 16.31], [7.485, 3.17, 24.594], [8.837, 5.226, 15.077], [8.648, 3.547, 19.331], [9.239, 1.876, 24.224], [2.238, 8.379, 22.652], [3.985, 3.173, 24.593], [0.49, 9.79, 23.135], [0.455, 9.904, 20.932], [7.374, 4.93, 21.054], [0.148, 5.194, 15.884], [2.062, 6.999, 20.797], [2.866, 1.946, 16.861], [7.49, 4.543, 23.125], [0.488, 5.977, 24.653], [8.745, 7.578, 15.769], [3.989, 0.734, 24.652], [5.736, 3.132, 22.638], [5.736, 8.38, 22.652], [9.296, 9.059, 18.512], [4.53, 7.078, 20.406], [0.489, 0.733, 24.654], [0.491, 3.171, 24.592], [2.738, 6.438, 16.088], [2.239, 7.124, 24.231], [5.623, 5.027, 18.415], [7.494, 5.976, 24.655], [9.238, 0.4, 22.844], [5.741, 0.405, 22.841], [2.819, 1.854, 20.216], [7.631, 9.924, 21.056], [0.562, 7.506, 17.245], [0.124, 7.095, 20.76], [9.24, 5.655, 22.837], [9.237, 8.376, 22.65], [3.989, 5.978, 24.651], [5.982, 0.384, 20.526], [7.487, 9.79, 23.137], [5.739, 1.881, 24.222], [0.518, 4.424, 21.022], [2.106, 0.068, 19.857], [8.24, 7.036, 19.729], [6.996, 3.027, 17.47], [2.24, 1.881, 24.221], [6.046, 9.699, 19.03], [2.237, 5.657, 22.837], [5.724, -0.047, 15.879], [7.714, 5.523, 16.875], [9.256, 5.319, 20.339], [7.489, 0.731, 24.657], [9.24, 7.123, 24.231], [0.489, 8.418, 24.607], [5.74, 7.126, 24.233], [3.987, 4.43, 20.989], [7.484, 8.417, 24.608], [9.587, 10.038, 14.368], [3.153, 1.06, 12.982], [1.062, 0.963, 18.377], [2.278, 5.632, 19.334], [8.629, 1.293, 15.858], [9.278, 10.37, 11.849], [2.453, 10.331, 12.385], [1.492, 3.46, 18.225], [2.387, 8.483, 19.623], [0.491, 8.146, 14.906], [4.542, 7.696, 17.299], [0.716, 10.591, 10.462], [7.717, 2.488, 18.806], [3.49, 10.236, 18.214], [9.843, 6.21, 13.546], [6.542, 2.186, 19.782], [3.757, 7.571, 15.978], [0.39, 2.149, 16.32], [2.958, 8.925, 15.761], [4.538, 1.121, 12.344], [4.707, 7.444, 14.822], [1.434, 2.104, 17.401], [6.886, 8.508, 14.442], [3.188, 0.985, 14.458], [8.476, 3.382, 14.869]]}, "run_times": ["melt and quench of 2 cells with the learned potential PET-MAD, 64 runs (168 atoms): 2,144 to 7,727 s each on 4 vCPUs (AMD EPYC, Intel Xeon).", "r²SCAN relaxation, 127 runs (168 atoms): 392 to 2,006 s each on 16 vCPUs (AMD EPYC, Intel Xeon).", "HSE06 single point, 4 runs (168 atoms): 931 to 1,715 s each on 16 vCPUs (AMD EPYC, Intel Xeon)."]}